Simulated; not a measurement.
{"material": "Ti(0001) on Ta₂B(101) (CuAl₂ structure)", "family": "metal films on borides", "design": {"metal": "Ti(0001)", "substrate": "Ta2B(101)"}, "interface": "Ti(0001) on Ta₂B(101) (CuAl₂ structure)", "metal_structure": "hcp", "model": "A clean film on a clean face, at 0 K. It is strained to a common cell with at least six of its atoms to a layer, and never to a smaller one or a multiple of that, even where the two lattices match, so it usually meets the face at many different sites. The work of adhesion is the work to part them, or twice the metal's surface energy if that is less. The contact angle follows from it by the Young–Dupré equation.", "method": "r²SCAN+rVV10 with PAW at 450 eV, in the DFT code. The learned potential PET-MAD searched for the face's reconstruction and the film's placing, and DFT relaxed the lowest that it found, with the ceramic's lower half held and the film's outer layers rigid. There is no dipole correction. Each material's crystal and surface energy, and an insulator's band edges, were calculated once beforehand, and aren't among this design's timed runs.", "check_against_measurements": {"summary": "The work of adhesion was compared with published wetting, mostly read at second hand (Samsonov 1973, Passerone 2006 and 2007, and others). Nearly all is of liquid drops, whose works were divided by 0.78, the median ratio of the liquids' measured tensions to the calculated surface energies. On 18 pairs, changes were 1.21 J/m² off, against 1.36 for predicting none. All 18 were calculated to wet fully, though 13 were measured at over 90°, perhaps on oxidised faces. Each value is then twice the metal's surface energy, whatever the substrate. With one disputed pair, Cu on TiB₂, the method is no better than predicting no change. The height is unchecked. Those pairs are all on TiB₂, ZrB₂ and HfB₂, so the other borides are unchecked, as are films of Sb, Bi and compounds.", "properties": {"work of adhesion": {"bar": "missed, with an error in a change of 1.21 J/m² where at most 0.45 was allowed, and 55% of signs right where 80% were needed", "least_change_taken_as_resolved": "1.3 J/m²"}}}, "caution": "Some of these results are doubtful; see the notes after them.", "work_of_adhesion_J_per_m2": 4.77, "work_to_part_J_per_m2": 4.77, "work_to_part_before_sides_relax_J_per_m2": 5.84, "work_to_part_by_PET_MAD_J_per_m2": 4.41, "given_back_as_sides_relax_J_per_m2": {"film": 0.77, "ceramic": 0.31}, "contact_angle_degrees": 11, "metal_surface_energy_J_per_m2": 2.4, "ceramic_surface_energy_mean_of_both_faces_J_per_m2": 3.65, "first_layer_above_highest_ceramic_atom_angstrom": 1.78, "first_layer_to_nearest_ceramic_atom": {"Ti–Ta": {"least_angstrom": 2.55, "mean_angstrom": 2.68, "film_atoms": 12, "film_atoms_near_the_least": 12, "near_means_within_angstrom": 0.35}, "Ti–B": {"least_angstrom": 2.41, "mean_angstrom": 2.73, "film_atoms": 12, "film_atoms_near_the_least": 9, "near_means_within_angstrom": 0.35}}, "in_the_top_angstrom_of_a_cell_of_the_bare_face": "2 Ta and 1 B", "area_angstrom2": 87.1, "film_principal_strains": [-0.0084, -0.0138], "angle_as_laid_between_film_shortest_in_plane_bond_and_face_shortest_repeat_degrees": 7.6, "k_mesh": [5, 2, 1], "crystals": ["Ta₂B is indexed in I4/mcm, with a = 5.775 Å, c = 4.853 Å, as DFT relaxed it. It started from the Crystallography Open Database's entry 1511330, which PET-MAD relaxed first."], "structure_relaxed_by_PET_MAD": {"cell_angstrom": [[3.511, 4.586, 0.0], [-11.979, 9.171, 0.0], [0.0, 0.0, 29.812]], "elements": ["Ta", "Ta", "Ta", "Ta", "B", "B", "B", "B", "Ta", "Ta", "Ta", "Ta", "Ta", "Ta", "Ta", "Ta", "B", "B", "B", "B", "Ta", "Ta", "Ta", "Ta", "Ta", "Ta", "Ta", "Ta", "B", "B", "B", "B", "Ta", "Ta", "Ta", "Ta", "Ta", "Ta", "Ta", "Ta", "B", "B", "B", "B", "Ta", "Ta", "Ta", "Ta", "Ta", "Ta", "Ta", "Ta", "B", "B", "B", "B", "Ta", "Ta", "Ta", "Ta", "Ta", "Ta", "Ta", "Ta", "B", "B", "B", "B", "Ta", "Ta", "Ta", "Ta", "Ti", "Ti", "Ti", "Ti", "Ti", "Ti", "Ti", "Ti", "Ti", "Ti", "Ti", "Ti", "Ti", "Ti", "Ti", "Ti", "Ti", "Ti", "Ti", "Ti", "Ti", "Ti", "Ti", "Ti", "Ti", "Ti", "Ti", "Ti", "Ti", "Ti", "Ti", "Ti", "Ti", "Ti", "Ti", "Ti", "Ti", "Ti", "Ti", "Ti", "Ti", "Ti", "Ti", "Ti", "Ti", "Ti", "Ti", "Ti"], "positions_angstrom": [[-3.251, 8.539, 5.5], [-8.001, 8.539, 5.5], [2.738, 3.954, 5.5], [-2.012, 3.954, 5.5], [-5.694, 8.023, 5.976], [-10.444, 8.023, 5.976], [0.295, 3.438, 5.976], [-4.455, 3.438, 5.976], [-4.429, 5.758, 6.018], [-5.669, 10.343, 6.018], [-10.419, 10.343, 6.018], [0.321, 5.758, 6.018], [-2.055, 6.34, 7.234], [-6.805, 6.34, 7.234], [-8.044, 10.926, 7.234], [-0.816, 1.755, 7.234], [-6.669, 8.757, 7.446], [-11.419, 8.757, 7.446], [-0.68, 4.171, 7.446], [-5.43, 4.171, 7.446], [-4.363, 8.269, 7.908], [-9.113, 8.269, 7.908], [1.626, 3.683, 7.908], [-3.124, 3.683, 7.908], [-4.492, 5.802, 9.08], [-5.731, 10.388, 9.08], [-10.481, 10.388, 9.08], [0.258, 5.802, 9.08], [-2.155, 5.293, 9.565], [-6.905, 5.293, 9.565], [-8.145, 9.879, 9.565], [-0.916, 0.708, 9.565], [-2.101, 7.669, 9.727], [-6.851, 7.669, 9.727], [-8.09, 12.255, 9.727], [-0.862, 3.084, 9.727], [-4.511, 8.22, 11.002], [-9.248, 8.212, 11.017], [1.479, 3.637, 11.003], [-3.259, 3.624, 11.017], [-3.176, 6.032, 11.1], [-4.423, 10.624, 11.118], [-9.164, 10.619, 11.1], [1.568, 6.039, 11.117], [-5.628, 5.553, 11.62], [-6.853, 10.136, 11.646], [0.363, 0.971, 11.62], [-0.864, 5.549, 11.647], [-2.227, 7.688, 12.763], [-6.995, 7.683, 12.846], [-8.212, 12.278, 12.766], [-1.001, 3.099, 12.844], [-4.681, 7.155, 13.244], [-5.928, 11.789, 13.371], [1.32, 2.578, 13.245], [0.059, 7.197, 13.374], [-3.32, 5.022, 13.423], [-4.597, 9.598, 13.46], [-9.308, 9.617, 13.423], [1.399, 5.02, 13.464], [-5.743, 5.53, 14.74], [-6.991, 10.197, 14.829], [0.261, 0.962, 14.747], [-0.996, 5.609, 14.839], [-5.769, 8.025, 15.011], [-6.951, 12.598, 14.8], [0.232, 3.456, 14.996], [-0.968, 8.002, 14.802], [-3.441, 7.344, 15.181], [-8.121, 7.391, 15.375], [-9.425, 11.958, 15.202], [-2.131, 2.825, 15.372], [-3.455, 5.064, 16.605], [-1.763, 7.668, 17.18], [-4.265, 9.361, 16.714], [-6.87, 9.312, 17.478], [-2.205, 11.35, 17.194], [-5.1, 11.703, 17.93], [-7.696, 12.297, 17.168], [-11.656, 11.462, 17.181], [-5.896, 14.258, 16.605], [-10.227, 14.022, 16.706], [-12.886, 14.03, 17.563], [-11.034, 16.389, 17.922], [-1.285, 6.584, 19.746], [0.383, 9.018, 19.529], [-2.367, 9.305, 19.424], [-5.223, 9.464, 19.636], [-3.934, 7.041, 19.309], [-3.389, 11.832, 19.807], [-6.891, 11.84, 19.815], [-9.676, 12.074, 19.227], [-8.596, 9.539, 19.536], [-7.898, 14.339, 19.439], [-10.627, 14.688, 19.692], [-12.417, 12.521, 19.738], [-3.069, 5.714, 21.999], [-1.313, 8.007, 21.999], [-4.188, 8.389, 21.999], [-7.062, 8.771, 21.999], [-2.432, 10.682, 21.999], [-5.306, 11.064, 21.999], [-8.18, 11.446, 21.999], [-11.054, 11.828, 21.999], [-6.425, 13.739, 21.999], [-9.299, 14.121, 21.999], [-12.173, 14.503, 21.999], [-10.418, 16.796, 21.999], [-1.526, 6.351, 24.312], [0.23, 8.644, 24.312], [-2.644, 9.026, 24.312], [-5.518, 9.408, 24.312], [-4.4, 6.733, 24.312], [-3.763, 11.701, 24.312], [-6.637, 12.083, 24.312], [-9.511, 12.465, 24.312], [-8.393, 9.79, 24.312], [-7.756, 14.758, 24.312], [-10.63, 15.14, 24.312], [-12.386, 12.847, 24.312]]}, "structure_relaxed_by_DFT": {"cell_angstrom": [[3.511, 4.586, 0.0], [-11.979, 9.171, 0.0], [0.0, 0.0, 29.812]], "elements": ["Ta", "Ta", "Ta", "Ta", "B", "B", "B", "B", "Ta", "Ta", "Ta", "Ta", "Ta", "Ta", "Ta", "Ta", "B", "B", "B", "B", "Ta", "Ta", "Ta", "Ta", "Ta", "Ta", "Ta", "Ta", "B", "B", "B", "B", "Ta", "Ta", "Ta", "Ta", "Ta", "Ta", "Ta", "Ta", "B", "B", "B", "B", "Ta", "Ta", "Ta", "Ta", "Ta", "Ta", "Ta", "Ta", "B", "B", "B", "B", "Ta", "Ta", "Ta", "Ta", "Ta", "Ta", "Ta", "Ta", "B", "B", "B", "B", "Ta", "Ta", "Ta", "Ta", "Ti", "Ti", "Ti", "Ti", "Ti", "Ti", "Ti", "Ti", "Ti", "Ti", "Ti", "Ti", "Ti", "Ti", "Ti", "Ti", "Ti", "Ti", "Ti", "Ti", "Ti", "Ti", "Ti", "Ti", "Ti", "Ti", "Ti", "Ti", "Ti", "Ti", "Ti", "Ti", "Ti", "Ti", "Ti", "Ti", "Ti", "Ti", "Ti", "Ti", "Ti", "Ti", "Ti", "Ti", "Ti", "Ti", "Ti", "Ti"], "positions_angstrom": [[-3.251, 8.539, 5.5], [-8.001, 8.539, 5.5], [2.738, 3.954, 5.5], [-2.012, 3.954, 5.5], [-5.694, 8.023, 5.976], [-10.444, 8.023, 5.976], [0.295, 3.438, 5.976], [-4.455, 3.438, 5.976], [-4.429, 5.758, 6.018], [-5.669, 10.343, 6.018], [-10.419, 10.343, 6.018], [0.321, 5.758, 6.018], [-2.055, 6.34, 7.234], [-6.805, 6.34, 7.234], [-8.044, 10.926, 7.234], [-0.816, 1.755, 7.234], [-6.669, 8.757, 7.446], [-11.419, 8.757, 7.446], [-0.68, 4.171, 7.446], [-5.43, 4.171, 7.446], [-4.363, 8.269, 7.908], [-9.113, 8.269, 7.908], [1.626, 3.683, 7.908], [-3.124, 3.683, 7.908], [-4.492, 5.802, 9.08], [-5.731, 10.388, 9.08], [-10.481, 10.388, 9.08], [0.258, 5.802, 9.08], [-2.155, 5.293, 9.565], [-6.905, 5.293, 9.565], [-8.145, 9.879, 9.565], [-0.916, 0.708, 9.565], [-2.101, 7.669, 9.727], [-6.851, 7.669, 9.727], [-8.09, 12.255, 9.727], [-0.862, 3.084, 9.727], [-4.516, 8.246, 10.971], [-9.244, 8.234, 10.999], [1.476, 3.663, 10.974], [-3.255, 3.649, 11.001], [-3.222, 6.071, 11.142], [-4.455, 10.66, 11.168], [-9.209, 10.655, 11.139], [1.537, 6.077, 11.165], [-5.652, 5.536, 11.591], [-6.878, 10.119, 11.628], [0.341, 0.957, 11.591], [-0.887, 5.54, 11.63], [-2.194, 7.686, 12.755], [-6.932, 7.676, 12.869], [-8.183, 12.27, 12.752], [-0.938, 3.103, 12.866], [-4.58, 7.076, 13.092], [-5.89, 11.751, 13.289], [1.41, 2.511, 13.105], [0.103, 7.179, 13.299], [-3.308, 4.996, 13.41], [-4.591, 9.521, 13.464], [-9.306, 9.574, 13.411], [1.414, 4.963, 13.458], [-5.737, 5.541, 14.683], [-6.996, 10.214, 14.762], [0.261, 0.981, 14.681], [-0.996, 5.631, 14.76], [-5.861, 8.074, 15.174], [-6.968, 12.616, 14.792], [0.173, 3.525, 15.154], [-0.975, 8.039, 14.796], [-3.468, 7.325, 15.134], [-8.136, 7.365, 15.326], [-9.445, 11.938, 15.137], [-2.136, 2.818, 15.332], [-3.455, 5.104, 16.566], [-1.703, 7.764, 17.081], [-4.367, 9.27, 16.634], [-6.948, 9.254, 17.392], [-2.347, 11.279, 17.18], [-5.186, 11.626, 17.846], [-7.764, 12.268, 17.133], [-11.656, 11.36, 17.165], [-5.955, 14.224, 16.487], [-10.259, 13.984, 16.614], [-12.845, 13.98, 17.408], [-11.053, 16.377, 17.836], [-1.406, 6.545, 19.612], [0.244, 8.949, 19.489], [-2.5, 9.294, 19.421], [-5.237, 9.441, 19.497], [-4.007, 7.002, 19.187], [-3.562, 11.929, 19.719], [-6.981, 11.721, 19.659], [-9.764, 12.147, 19.207], [-8.822, 9.54, 19.344], [-8.025, 14.32, 19.426], [-10.755, 14.766, 19.6], [-12.47, 12.524, 19.598], [-3.105, 5.762, 21.908], [-1.349, 8.054, 21.908], [-4.224, 8.436, 21.908], [-7.098, 8.818, 21.908], [-2.468, 10.729, 21.908], [-5.342, 11.111, 21.908], [-8.216, 11.493, 21.908], [-11.091, 11.876, 21.908], [-6.461, 13.786, 21.908], [-9.335, 14.168, 21.908], [-12.209, 14.55, 21.908], [-10.454, 16.843, 21.908], [-1.562, 6.398, 24.221], [0.194, 8.691, 24.221], [-2.68, 9.073, 24.221], [-5.554, 9.455, 24.221], [-4.436, 6.78, 24.221], [-3.799, 11.748, 24.221], [-6.673, 12.13, 24.221], [-9.547, 12.512, 24.221], [-8.429, 9.838, 24.221], [-7.792, 14.805, 24.221], [-10.666, 15.187, 24.221], [-12.422, 12.894, 24.221]]}, "notes_on_the_results": {"warnings": ["The first layer's atoms have moved sideways against one another by 0.7 Å in rms, so that layer has turned or rearranged under the rest of the film, and the results are for that structure. In PET-MAD this placing takes 4.41 J/m² to part, against a median of 4.34 for all 16."]}, "run_times": ["search of a film's placings with PET-MAD (120 atoms): 87 s on 16 vCPUs (AMD EPYC).", "r²SCAN+rVV10 relaxation of a slab, 5 runs (48 to 120 atoms): 79 to 1,182 s each on 16 vCPUs (AMD EPYC, Intel Xeon)."]}